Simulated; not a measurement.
{"formula": "Mg3V5O4(BO3)4", "space_group": "P1", "property": "band gap and magnetic moments under pressure", "method": {"name": "r²SCAN+U (U = 1 eV on V), from cells of slightly less and more volume with the shape and atoms relaxed, at 0 K", "program": "dft", "known_error": "In our tests of r²SCAN on nine mostly stiff crystals without moments, the gap's dE/d ln V was on average 1.0 eV from the measured one and its dE/dP 7 meV per GPa, though a soft crystal's error per GPa can be many times that, and those tests say nothing of a magnet's slopes."}, "notes": ["The remaining notes are on the crystal's structure and ground state.", "In our tests on oxides, the gap in r²SCAN with a U missed measured ones by 0.5 eV on average, and was about as often too wide as too narrow.", "r²SCAN+U can choose the wrong magnetic order, or give one to a crystal that really has none.", "With a U, an order of the d orbitals can distort a crystal far more than it really does."], "caution": "Some of these results are doubtful; see the notes after them.", "structure": {"cell": {"a": 3.096, "b": 9.244, "c": 9.44, "alpha": 90.31, "beta": 90.17, "gamma": 90.38}, "sites": [["Mg", "1a", 0, 0, 0], ["Mg", "1a", 0.032, 0.4952, 0.8783], ["Mg", "1a", 0.4986, 0.2062, 0.3787], ["V", "1a", 0.0015, 0.9788, 0.627], ["V", "1a", 0.0129, 0.482, 0.2521], ["V", "1a", 0.5083, 0.7218, 0.1261], ["V", "1a", 0.5242, 0.219, 0.7502], ["V", "1a", 0.5441, 0.7171, 0.4994], ["B", "1a", 0.0099, 0.9413, 0.3126], ["B", "1a", 0.0295, 0.4375, 0.5611], ["B", "1a", 0.5073, 0.2669, 0.0598], ["B", "1a", 0.5168, 0.7637, 0.8217], ["O", "1a", 0.0004, 0.863, 0.1856], ["O", "1a", 0.0342, 0.5918, 0.0768], ["O", "1a", 0.0357, 0.3631, 0.6892], ["O", "1a", 0.0403, 0.8623, 0.4386], ["O", "1a", 0.0484, 0.5836, 0.5596], ["O", "1a", 0.4876, 0.112, 0.5737], ["O", "1a", 0.4967, 0.3436, 0.1896], ["O", "1a", 0.4966, 0.8446, 0.9466], ["O", "1a", 0.5005, 0.1226, 0.0584], ["O", "1a", 0.5114, 0.8383, 0.6928], ["O", "1a", 0.5291, 0.3453, 0.9342], ["O", "1a", 0.5371, 0.6199, 0.8247], ["O", "1a", 0.5412, 0.6129, 0.3065], ["O", "1a", 0.9934, 0.0847, 0.3169], ["O", "1a", 0.9959, 0.093, 0.8049], ["O", "1a", 0.9997, 0.3604, 0.4343]], "relaxed_in": "r²SCAN+U (U = 1 eV on V)", "starting_structure": "a guess, made by putting other elements into another crystal's structure, and relaxing or resizing it with learned potentials"}, "values": {"gap_slope_with_pressure_meV_per_GPa": 2.8, "gap_slope_with_log_volume_eV": -0.43, "least_direct_gap_slope_with_log_volume_eV": -0.57, "log_moment_slope_with_log_volume": 0.18, "hydrostatic_bulk_modulus_GPa": 156}, "ground_state": {"method": "r²SCAN+U", "program": "dft", "energy_above_hull_meV_per_atom": 7, "band_gap_eV": 0.61, "magnetic_order": "antiferromagnetic"}, "notes_on_the_results": {"notes": ["With 2% less and more volume (steps of 0.02 in ln V), and the shape and atoms relaxed, in the same magnetic order, the pressure changes by +3.26 and −2.99 GPa, which is a bulk modulus of 156 GPa. Each 1% of volume changes a by 0.46%, b by 0.29% and c by 0.24%, and the angles too.", "The r²SCAN+U gap changes by +8 meV when squeezed and by −9 meV when stretched, so dE/d ln V is −0.43 eV and dE/dP is 2.8 meV per GPa.", "The least direct gap changes by +11 meV when squeezed and by −12 meV when stretched, so its dE/d ln V is −0.57 eV and its dE/dP is 3.6 meV per GPa.", "The integral of the spin density's size, which is 0.40 μB per atom, changes by −0.37% when squeezed and by +0.35% when stretched, so d ln m/d ln V is 0.18.", "A slope of under 1 eV in the volume is within the method's error, so even its sign is unsure.", "The remaining notes are on the crystal's structure and ground state.", "The crystal's relaxation began in space group Pm with 28 atoms in the primitive cell, and didn't keep that symmetry.", "Against the structure on which the magnetic orders were first compared, the lowest one's relaxation shifts atoms by up to 0.11 Å."]}, "run_times": {"this_property": ["r²SCAN+U relaxation in a fixed cell, 9 runs (56 atoms, 90 k-points, spin-polarised): from 3.2 min (2 steps) to 8.0 min (7 steps) on 16 vCPUs (AMD EPYC), summing to 52 min.", "r²SCAN+U single point with band energies, 3 runs (56 atoms, 90 k-points, bands at 80 k-points, spin-polarised): 2.7 to 3.5 min each on 16 vCPUs (AMD EPYC), summing to 9.4 min.", "Together these used 16 vCPU-hours."]}}